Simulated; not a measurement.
{"formula": "La6In2NF", "space_group": "Fm-3m", "property": "electric field gradients and quadrupole couplings", "method": {"name": "r²SCAN+rVV10", "program": "dft", "known_error": "In our tests on 74 crystals, 83 quadrupole couplings of various elements lay typically 10% from the measured ones, and within 25% four times in five, though small ones can be far off."}, "notes": ["The gradients are for atoms at rest. Vzz is the tensor's principal value of largest size. A coupling is the size of eQVzz/h, for the isotope's tabulated quadrupole moment Q (Stone, IAEA, INDC(NDS)-0833, 2021).", "Spin–orbit coupling is left out, which can move the gradients at and beside In. In our tests it moved some heavy elements' by next to nothing, and Bi's in Bi₂Se₃ by over half."], "values": {"sites": {"La": {"Vzz_1e21_V_per_m2": -5.42, "asymmetry": 0.0, "Vzz_axis": "along ⟨100⟩ (along its bonds to F and N)", "isotope": "139La", "quadrupole_coupling_size_MHz": 27.0, "highest_NQR_line_MHz": 5.78}, "In": {"Vzz_1e21_V_per_m2": 0.0}, "N": {"Vzz_1e21_V_per_m2": 0.0}, "F": {"Vzz_1e21_V_per_m2": 0.0}}}, "structure": {"cell": {"a": 10.213}, "sites": [["La", "24e", 0.2428, 0, 0], ["In", "8c", 0.25, 0.25, 0.25], ["N", "4a", 0, 0, 0], ["F", "4b", 0.5, 0.5, 0.5]], "relaxed_in": "r²SCAN+rVV10", "starting_structure": "a calculated one from the Alexandria database"}, "ground_state": {"method": "r²SCAN+rVV10", "program": "dft", "energy_above_hull_meV_per_atom": 4, "magnetic_order": "none"}, "notes_on_the_results": {"notes": ["Among the atoms of La, Vzz lies along 3 different directions."]}, "run_times": {"this_property": ["r²SCAN+rVV10 single point with electric field gradients (10 atoms, 12×12×12 k-mesh): 11 s on 16 vCPUs (AMD EPYC).", "r²SCAN+rVV10 single point with electric field gradients (10 atoms, 9×9×9 k-mesh): 17 s on 4 vCPUs (AMD EPYC).", "Together these used 4.1 vCPU-minutes."]}}